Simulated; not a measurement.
{"title": "GeH₄(g) + Cl* → H* + GeH₃Cl(g), at a surface Si atom on Cl-covered Si₀.₇₅Ge₀.₂₅(001)-2×1, strained to the lattice of Si (−1.0%)", "sort": "exchange with a surface group", "process": "epitaxy on Si₀.₇₅Ge₀.₂₅ from the vapour, or its doping, pretreatment or contamination", "equation": "GeH₄(g) + Cl* → H* + GeH₃Cl(g)", "surface": "Cl-covered Si₀.₇₅Ge₀.₂₅(001)-2×1, strained to the lattice of Si (−1.0%): rows of dimers, eight to a cell. Each dangling bond bears Cl. The site is a surface Si atom. In the equation, * marks a group on the surface.", "molecules": ["germane"], "series": [{"series": "exchange with a surface group, as the crystal changes (reaction: GeH₄(g) + Cl* → H* + GeH₃Cl(g); face: (001)-2×1; cover of the other sites: Cl; strain: that of growth on Si; at a surface Si atom)", "what_changes": "the crystal", "here": "Si₀.₇₅Ge₀.₂₅"}, {"series": "exchange with a surface group, as the reaction changes (crystal: Si₀.₇₅Ge₀.₂₅; face: (001)-2×1; cover of the other sites: Cl; strain: that of growth on Si; at a surface Si atom)", "what_changes": "the reaction", "here": "GeH₄(g) + Cl* → H* + GeH₃Cl(g)"}], "method": {"slab": "The slab has 7 atomic layers, and was built, before its strain, at the weighted mean of the r²SCAN+rVV10 lattice constants of Si and Ge. Its atoms are in one fixed random arrangement, apart from the site's, and other arrangements would give other values. Its lowest two layers are held, as is the underside's ending of H. The top's reconstruction and cover were chosen, and weren't tested against others. For this record DFT relaxed all but the 64 held atoms of the slab's 160 (Ge₂₇Si₈₅H₃₂Cl₁₆), in a periodic cell of 15.37 by 15.37 Å at 90° (2.36 nm²) that is 27.5 Å high.", "dft": "Plane-wave PAW DFT in our DFT code, with a cutoff of 510 eV (around which the plane waves fade out), the single k-point (0.25, 0.25), Gaussian smearing of 0.02 eV and a dipole correction. Each gas is one molecule in a box, at the same cutoff. Structures were converged on r²SCAN+rVV10's own forces, to 0.03 eV/Å unless a doubt says otherwise, by our optimiser, in which a learned potential only chooses the next point. Each energy is then a single point with a search for lower electronic states, magnetic ones included. The values in HSE06-D3(BJ), rev-vdW-DF2, RPBE and ωB97M-V are such single points on r²SCAN+rVV10's structures, and not those methods' own minima or saddles. RPBE has no dispersion term, so can put a state that dispersion binds, as it does a large adsorbed molecule, far too high.", "search": "Paths were searched with the potential PET-MAD (PET-MAD-S 1.6, learned from r²SCAN without spin), with D3(BJ) added. From 1 choice of reacting atoms it relaxed 112 poses with the bonds half made, tried to climb from 16 of them to saddles, and drove the bonds from 10 other starts, and found 17 paths, repeats included. 2 of the lowest paths were then tried in DFT. The record gives one that runs downhill from the gas if there is one, and otherwise the lowest, preferring those without side reactions. Each saddle has a negative curvature in DFT, and was followed down on both sides. A lower path, or another reaction altogether, may exist. Any barrier between the gas and the path's start wasn't searched for in DFT.", "clusters": "A value “on a cluster” is the slab's in ωB97M-V, plus the named method's less ωB97M-V's on H13ClGe2Si3, which is cut from each structure around the reacting atoms, with H on its 9 cut bonds. A gas is its own cluster. Those runs are our DFT code's, all-electron and scalar-relativistic, with the functionals in x2c-TZVPPall with added diffuse functions, and with no counterpoise correction. CCSD(T) is on restricted Hartree–Fock orbitals, with a frozen core and frozen natural orbitals, in x2c-TZVPPall, and MP2 adds the step to x2c-QZVPPall with diffuse functions, without extrapolating. Whatever the cluster leaves out, such as most of a molecule's binding by dispersion, stays the hybrid's. As a test of the cut, the change from r²SCAN+rVV10 to ωB97M-V in the barrier differs by 0.11 eV between cluster and slab, or 7% of that value.", "zero_point_terms": "They are harmonic, from the vibrations of 10 atoms at and around the reacting bonds, with all the others held. Each is for r²SCAN+rVV10's own states, and needn't suit a method whose value is between others.", "warnings": "The optimiser's points go through the program's interface for dynamics, which can warn of a trajectory's energy whenever the search jumps to an unrelated structure. A real change of electronic state at a given structure shows against its single point, and is then listed as a doubt."}, "known_errors": ["This sort of step hasn't been checked against measurements. Where 17 of our saddles' energies from the gas were set against experiments, mostly for small molecules on silicon and metals, r²SCAN+rVV10 was off by 0.38 eV on average (70% of their mean size), and too low in 16. On the same structures the error was 0.30 eV (55%) in rev-vdW-DF2, 0.28 eV (51%) in RPBE.", "In 94 random steps of this kind, a second search with two to four times the tries found a path more than 0.1 eV lower, or one with no barrier, in 6, where barriers averaged 1.0 eV. Six slower ones hadn't ended, and neither search can find a mechanism that wasn't among its routes.", "On our structures, mostly of non-metals, VASP's single points repeated 133 of r²SCAN+rVV10's barriers to 0.008 eV on average (1% of their mean size), and 159 reaction energies to 0.012 eV (1%). A finer k-mesh moved such values by under 0.01 eV on average (under 1%), and by 0.17 eV at most.", "Energies are electronic ones, extrapolated to no smearing, with no zero-point, thermal or entropy terms and no spin–orbit coupling. They hold for this slab and coverage, and the slab's size wasn't varied for this case."], "reacting_bonds": {"site_and_mechanism": "the two bonds swap partners", "bonds_to_form": ["H162–Si11", "Ge161–Cl159"], "bonds_to_break": ["H162–Ge161", "Si11–Cl159"]}, "outcome": "One saddle was found on the path.", "values": [{"quantity": "barrier", "definition": "The energy of the saddle less that of the path's start.", "eV": {"r²SCAN+rVV10": 1.58, "CCSD(T) on a cluster": 1.73, "HSE06-D3(BJ)": 1.53, "rev-vdW-DF2": 1.46, "RPBE": 2.04, "ωB97M-V": 1.63}, "agreement": "The slab's 4 methods with dispersion span 0.17 eV, or 11% of r²SCAN+rVV10's value.", "zero_point_term_to_add_eV": {"r²SCAN+rVV10": 0.0}}, {"quantity": "saddle's energy from the gas", "definition": "The energy of the saddle less that of the reactants apart. It's negative where the saddle lies below the gas's level.", "eV": {"r²SCAN+rVV10": 1.47, "CCSD(T) on a cluster": 1.59, "HSE06-D3(BJ)": 1.37, "rev-vdW-DF2": 1.35, "RPBE": 2.15, "ωB97M-V": 1.49}, "agreement": "The slab's 4 methods with dispersion agree on the sign, and span 0.14 eV, or 10% of r²SCAN+rVV10's value. RPBE, without dispersion, has the same sign as r²SCAN+rVV10.", "zero_point_term_to_add_eV": {"r²SCAN+rVV10": 0.02}}, {"quantity": "reverse barrier", "definition": "The energy of the saddle less that of the path's end.", "eV": {"r²SCAN+rVV10": 1.25, "CCSD(T) on a cluster": 1.53, "HSE06-D3(BJ)": 1.24, "rev-vdW-DF2": 1.12, "RPBE": 1.14, "ωB97M-V": 1.46}, "agreement": "The slab's 4 methods with dispersion span 0.34 eV, or 27% of r²SCAN+rVV10's value.", "zero_point_term_to_add_eV": {"r²SCAN+rVV10": -0.04}}, {"quantity": "largest rise", "definition": "Each method's own largest rise from one state to a later one, between the reactants and the products, among the states that it calculated. In r²SCAN+rVV10 it's from the path's start to the saddle.", "eV": {"r²SCAN+rVV10": 1.58, "CCSD(T) on a cluster": 1.73, "HSE06-D3(BJ)": 1.53, "rev-vdW-DF2": 1.46, "RPBE": 2.15, "ωB97M-V": 1.63}, "agreement": "The slab's 4 methods with dispersion span 0.17 eV, or 11% of r²SCAN+rVV10's value.", "zero_point_term_to_add_eV": {"r²SCAN+rVV10": 0.0}}, {"quantity": "adsorption energy", "definition": "The energy of the path's start less that of the reactants apart. It's negative where the gas binds, before it reacts. Only places near the reacting sites were searched.", "eV": {"r²SCAN+rVV10": -0.11, "CCSD(T) on a cluster": -0.14, "HSE06-D3(BJ)": -0.17, "rev-vdW-DF2": -0.11, "RPBE": 0.11, "ωB97M-V": -0.14}, "agreement": "The slab's 4 methods with dispersion agree on the sign, and span 0.06 eV, or 55% of r²SCAN+rVV10's value. RPBE, without dispersion, has the opposite sign to r²SCAN+rVV10.", "zero_point_term_to_add_eV": {"r²SCAN+rVV10": 0.02}}, {"quantity": "reaction energy", "definition": "The energy of the products apart less that of the reactants apart. It's negative where the step releases energy. The surface after was relaxed from this path's end, and may not be in its lowest form.", "eV": {"r²SCAN+rVV10": 0.25, "CCSD(T) on a cluster": 0.24, "HSE06-D3(BJ)": 0.27, "rev-vdW-DF2": 0.24, "RPBE": 0.03, "ωB97M-V": 0.24}, "agreement": "The slab's 4 methods with dispersion agree on the sign, and span 0.03 eV, or 12% of r²SCAN+rVV10's value.", "zero_point_term_to_add_eV": {"r²SCAN+rVV10": 0.03}}, {"quantity": "reaction energy before anything leaves", "definition": "The energy of the path's end less that of the reactants apart.", "eV": {"r²SCAN+rVV10": 0.22, "CCSD(T) on a cluster": 0.06, "HSE06-D3(BJ)": 0.13, "rev-vdW-DF2": 0.23, "RPBE": 1.01, "ωB97M-V": 0.03}, "agreement": "The slab's 4 methods with dispersion agree on the sign, and span 0.20 eV, or 91% of r²SCAN+rVV10's value. RPBE, without dispersion, has the same sign as r²SCAN+rVV10.", "zero_point_term_to_add_eV": {"r²SCAN+rVV10": 0.06}}, {"quantity": "desorption energy of what leaves", "definition": "The energy of the products apart less that of the path's end. It includes the surface's relaxation afterwards, and no barrier to it was searched for.", "eV": {"r²SCAN+rVV10": 0.03, "CCSD(T) on a cluster": 0.18, "HSE06-D3(BJ)": 0.14, "rev-vdW-DF2": 0.01, "RPBE": -0.98, "ωB97M-V": 0.2}, "agreement": "The slab's 4 methods with dispersion agree on the sign, and span 0.19 eV.", "zero_point_term_to_add_eV": {"r²SCAN+rVV10": -0.04}}], "rate_constants": {"about": "log₁₀ of rates in s⁻¹ over one saddle at one site, by harmonic transition-state theory. Each takes its method's energies, and r²SCAN+rVV10's quantum vibrations of the atoms that the zero-point terms cover, with those under 50 cm⁻¹ raised to that. The spread is that of the methods with dispersion. It isn't the whole error, since tunnelling, other paths, anharmonic motion and the other atoms' entropy are left out. None is given where a barrier is too low for the theory, or from a molecule that the method binds by under 3kT. They haven't been checked against measurements, and aren't rates of growth or etching.", "tables": [{"of": "From the gas over the saddle. It's for a free site and an ideal gas at 1 Torr, and holds while adsorbed molecules mostly desorb again. None is given where they would mostly fill the site.", "rates": [{"celsius": 400, "log10_per_second": {"r²SCAN+rVV10": -8.5, "CCSD(T) on a cluster": -9.4, "HSE06-D3(BJ)": -7.7, "rev-vdW-DF2": -7.6, "RPBE": -13.6, "ωB97M-V": -8.7}, "spread_in_decades": 1.8}, {"celsius": 600, "log10_per_second": {"r²SCAN+rVV10": -5.8, "CCSD(T) on a cluster": -6.5, "HSE06-D3(BJ)": -5.2, "rev-vdW-DF2": -5.1, "RPBE": -9.7, "ωB97M-V": -5.9}, "spread_in_decades": 1.4}, {"celsius": 800, "log10_per_second": {"r²SCAN+rVV10": -4.1, "CCSD(T) on a cluster": -4.6, "HSE06-D3(BJ)": -3.6, "rev-vdW-DF2": -3.5, "RPBE": -7.3, "ωB97M-V": -4.2}, "spread_in_decades": 1.1}, {"celsius": 1000, "log10_per_second": {"r²SCAN+rVV10": -2.8, "CCSD(T) on a cluster": -3.3, "HSE06-D3(BJ)": -2.4, "rev-vdW-DF2": -2.4, "RPBE": -5.5, "ωB97M-V": -2.9}, "spread_in_decades": 0.9}]}]}, "states": {"about": "All of these are r²SCAN+rVV10's, unless a key names another method. An atom's number is its place in the cell, and a bonded neighbour is any atom within about 1.3 times the sum of the covalent radii, which at a saddle can be a mere contact. Energies count from the surface before the step, with any arriving gas far away. An imaginary wavenumber is from DFT's curvature along a direction that the optimiser's model gave, so its size is a lower limit. Stiff vibrations are the harmonic ones above 1300 cm⁻¹, of the atoms around the reacting bonds alone. Bader's charges are left out where their basins were doubtful, and on a slab with covalent bonds between like atoms, where their signs can mislead. Löwdin's are on another scale, and are too positive by the electrons that their orbitals miss, as their mean shows. A slab's gap and edges are those of the whole thin slab at its k-points, surface states and underside included, so they aren't the material's own. Those points omit Γ, so they can overstate even the slab's gap, and serve only to compare states. Where a molecule has no bound empty level, its LUMO is a state of its box. The dipole is the whole cell's, and is positive where its positive end is on top.", "in_order": [{"state": "the surface before the step", "is": "a minimum", "lengths_Å": {"Si11–Cl159": 2.05}, "bonded_neighbours_Å": {"Si11": "Cl159 2.05, Si27 2.34, Si12 2.41, Ge23 2.38", "Cl159": "Si11 2.05"}, "loewdin_charges_e": {"Si11": 0.4, "Cl159": -0.18, "mean of all atoms": 0.04}, "gap_eV": {"r²SCAN+rVV10": 1.8, "HSE06-D3(BJ)": 2.26}, "band_edges_from_the_vacuum_eV": {"r²SCAN+rVV10": {"highest_filled": -6.32, "lowest_empty": -4.52}, "HSE06-D3(BJ)": {"highest_filled": -6.64, "lowest_empty": -4.38}}, "dipole_e_Å": -1.31}, {"state": "the arriving gas", "is": "a molecule of GeH₄", "lengths_Å": {"H162–Ge161": 1.52}, "stiff_vibrations_per_cm": [2165, 2175, 2176, 2176], "bonded_neighbours_Å": {"Ge161": "H162 1.52, H165 1.52, H164 1.52, H163 1.52", "H162": "Ge161 1.52"}, "loewdin_charges_e": {"Ge161": 0.39, "H162": -0.04, "mean of all atoms": 0.04}, "homo_lumo_gap_eV": {"r²SCAN+rVV10": 8.5, "HSE06-D3(BJ)": 8.66}}, {"state": "the path's start", "is": "a minimum", "energy_eV": -0.11, "lengths_Å": {"H162–Si11": 4.23, "Ge161–Cl159": 4.02, "H162–Ge161": 1.52, "Si11–Cl159": 2.05}, "stiff_vibrations_per_cm": [2158, 2167, 2169, 2203], "bonded_neighbours_Å": {"Si11": "Cl159 2.05, Si27 2.34, Si12 2.41, Ge23 2.38", "Cl159": "Si11 2.05", "Ge161": "H162 1.52, H165 1.52, H164 1.52, H163 1.52", "H162": "Ge161 1.52"}, "loewdin_charges_e": {"Si11": 0.4, "Cl159": -0.18, "Ge161": 0.37, "H162": -0.06, "mean of all atoms": 0.04}, "gap_eV": {"r²SCAN+rVV10": 1.8, "HSE06-D3(BJ)": 2.26}, "dipole_e_Å": -1.33}, {"state": "the saddle", "is": "a saddle", "energy_eV": 1.47, "lengths_Å": {"H162–Si11": 1.58, "Ge161–Cl159": 2.61, "H162–Ge161": 1.86, "Si11–Cl159": 2.44}, "angles_deg": {"Ge161–H162–Si11": 138, "Cl159–Si11–H162": 76, "H162–Ge161–Cl159": 68, "Si11–Cl159–Ge161": 79}, "imaginary_wavenumber_per_cm": 289, "stiff_vibrations_per_cm": [1711, 2124, 2178, 2222], "bonded_neighbours_Å": {"Si11": "H162 1.58, Si27 2.33, Si12 2.44, Ge23 2.38, Cl159 2.44", "Cl159": "Si11 2.44, Ge161 2.61", "Ge161": "H165 1.51, H164 1.52, H163 1.53, H162 1.86, Cl159 2.61", "H162": "Si11 1.58, Ge161 1.86"}, "loewdin_charges_e": {"Si11": 0.34, "Cl159": -0.34, "Ge161": 0.62, "H162": -0.11, "mean of all atoms": 0.04}, "gap_eV": {"r²SCAN+rVV10": 1.69, "HSE06-D3(BJ)": 2.16}, "dipole_e_Å": -0.87}, {"state": "the path's end", "is": "a minimum", "energy_eV": 0.22, "lengths_Å": {"H162–Si11": 1.48, "Ge161–Cl159": 2.19, "H162–Ge161": 3.04, "Si11–Cl159": 3.34}, "stiff_vibrations_per_cm": [2175, 2199, 2205, 2212], "bonded_neighbours_Å": {"Si11": "H162 1.48, Si27 2.34, Si12 2.38, Ge23 2.38", "Cl159": "Ge161 2.19", "Ge161": "H164 1.51, H163 1.52, H165 1.52, Cl159 2.19", "H162": "Si11 1.48"}, "loewdin_charges_e": {"Si11": 0.2, "Cl159": -0.27, "Ge161": 0.61, "H162": -0.04, "mean of all atoms": 0.04}, "gap_eV": {"r²SCAN+rVV10": 1.83, "HSE06-D3(BJ)": 2.28}, "dipole_e_Å": -0.88}, {"state": "the surface after the step", "is": "a minimum", "lengths_Å": {"H162–Si11": 1.49}, "stiff_vibrations_per_cm": [2196], "bonded_neighbours_Å": {"Si11": "H162 1.49, Si27 2.34, Si12 2.40, Ge23 2.38", "H162": "Si11 1.49"}, "loewdin_charges_e": {"Si11": 0.18, "H162": -0.01, "mean of all atoms": 0.04}, "gap_eV": {"r²SCAN+rVV10": 1.82, "HSE06-D3(BJ)": 2.28}, "band_edges_from_the_vacuum_eV": {"r²SCAN+rVV10": {"highest_filled": -6.3, "lowest_empty": -4.48}, "HSE06-D3(BJ)": {"highest_filled": -6.61, "lowest_empty": -4.34}}, "dipole_e_Å": -1.27}, {"state": "the leaving gas", "is": "a molecule of GeH₃Cl", "lengths_Å": {"Ge161–Cl159": 2.15}, "stiff_vibrations_per_cm": [2167, 2183, 2184], "bonded_neighbours_Å": {"Cl159": "Ge161 2.15", "Ge161": "H164 1.52, H165 1.52, H163 1.52, Cl159 2.15"}, "loewdin_charges_e": {"Cl159": -0.29, "Ge161": 0.65, "mean of all atoms": 0.05}, "homo_lumo_gap_eV": {"r²SCAN+rVV10": 6.64, "HSE06-D3(BJ)": 7.32}}]}, "structures": {"about": "Positions in Å of the reacting groups and the atoms that hold them, with the vacuum along +z. The slab is periodic in its plane, so two bonded atoms may be printed a cell apart. The minima and saddles are r²SCAN+rVV10's.", "the path's start": "Si11 8.43 7.74 15.18; Si12 10.85 7.69 15.15; Ge23 7.78 5.81 13.96; Si27 7.82 9.62 13.93; Cl159 7.72 7.74 17.11; Ge161 9.60 9.48 20.21; H162 9.69 9.71 18.71; H163 10.80 10.14 20.88; H164 8.32 10.09 20.74; H165 9.62 7.99 20.49", "the saddle": "Si11 8.37 7.77 15.18; Si12 10.81 7.69 15.10; Ge23 7.80 5.81 13.95; Si27 7.85 9.62 13.87; Cl159 6.09 7.85 16.05; Ge161 7.49 8.07 18.25; H162 8.56 7.95 16.74; H163 8.75 8.79 18.73; H164 6.26 8.86 18.66; H165 7.47 6.59 18.52", "the path's end": "Si11 8.52 7.72 15.20; Si12 10.89 7.69 15.11; Ge23 7.79 5.82 13.96; Si27 7.85 9.61 13.99; Cl159 5.82 9.23 16.47; Ge161 6.11 8.74 18.58; H162 8.16 7.64 16.64; H163 7.44 9.37 18.94; H164 4.93 9.37 19.29; H165 6.13 7.23 18.64"}, "run_times": ["relaxations with the learned potential PET-MAD and D3(BJ) (160 atoms): 29 s on 8 vCPUs (AMD EPYC).", "search for the step's paths with the learned potential PET-MAD and D3(BJ) (165 atoms): 2,250 s on 16 vCPUs (AMD EPYC).", "r²SCAN+rVV10 relaxation in our DFT code, with the learned potential PET-MAD choosing the steps, 3 runs (160 to 165 atoms): 85 to 102 s each on 16 vCPUs (AMD EPYC).", "r²SCAN+rVV10 single point in our DFT code, with a search for lower electronic states, 6 runs (160 to 165 atoms): 145 to 271 s each on 16 vCPUs (AMD EPYC, Intel Xeon).", "r²SCAN+rVV10 relaxation of a molecule in our DFT code, with the learned potential PET-MAD choosing the steps, 2 runs (5 atoms): 18 s each on 8 vCPUs (AMD EPYC).", "r²SCAN+rVV10 single point of a molecule in our DFT code, with a search for lower electronic states, 2 runs (5 atoms): 19 to 26 s each on 8 vCPUs (AMD EPYC).", "r²SCAN+rVV10 search for saddles and their ends in our DFT code, with the learned potential PET-MAD choosing the steps (165 atoms): 1,267 s on 16 vCPUs (Intel Xeon).", "rev-vdW-DF2 single point of a molecule in our DFT code, with a search for lower electronic states, 2 runs (5 atoms): 11 to 18 s each on 8 vCPUs (AMD EPYC).", "RPBE single point of a molecule in our DFT code, with a search for lower electronic states, 2 runs (5 atoms): 6 to 11 s each on 8 vCPUs (AMD EPYC).", "HSE06-D3(BJ) single point of a molecule in our DFT code, with a search for lower electronic states, 2 runs (5 atoms): 16 to 25 s each on 8 vCPUs (AMD EPYC).", "ωB97M-V single point of a molecule in our DFT code, with a search for lower electronic states, 2 runs (5 atoms): 36 to 53 s each on 8 vCPUs (AMD EPYC).", "rev-vdW-DF2 single point in our DFT code, with a search for lower electronic states (160 atoms): 110 s on 16 vCPUs (AMD EPYC).", "RPBE single point in our DFT code, with a search for lower electronic states (160 atoms): 73 s on 16 vCPUs (AMD EPYC).", "HSE06-D3(BJ) single point in our DFT code, with a search for lower electronic states (160 atoms): 27 s on one H200.", "ωB97M-V single point in our DFT code, with a search for lower electronic states (160 atoms): 87 s on one H200.", "rev-vdW-DF2 single points on 4 structures in our DFT code, with a search for lower electronic states (165 atoms): 450 s on 16 vCPUs (AMD EPYC).", "RPBE single points on 4 structures in our DFT code, with a search for lower electronic states (165 atoms): 467 s on 16 vCPUs (AMD EPYC).", "HSE06-D3(BJ) single points on 4 structures in our DFT code, with a search for lower electronic states (165 atoms): 99 s on one H200.", "ωB97M-V single points on 4 structures in our DFT code, with a search for lower electronic states (165 atoms): 354 s on one H200.", "r²SCAN+rVV10 force constants by finite differences in our DFT code, 5 runs (160 to 165 atoms): 485 to 1,753 s each on 16 vCPUs (AMD EPYC, Intel Xeon).", "r²SCAN+rVV10 force constants by finite differences in our DFT code, 2 runs (5 atoms): 53 to 92 s each on 8 vCPUs (AMD EPYC).", "single points of a molecule or a capped cluster in HSE06-D3(BJ), ωB97M-V, r²SCAN+rVV10, in a triple-zeta basis, in our DFT code, 7 runs (5 to 19 atoms): 4 to 19 s each on 8 vCPUs (AMD EPYC).", "CCSD(T) of a molecule or a capped cluster in a triple-zeta basis, with MP2 in a quadruple-zeta one, in our DFT code, 4 runs (14 to 19 atoms): 48 to 242 s each on 16 vCPUs (AMD EPYC, Intel Xeon).", "CCSD(T) of a molecule or a capped cluster in a triple-zeta basis, with MP2 in a quadruple-zeta one, in our DFT code, 3 runs (5 to 14 atoms): 5 to 48 s each on 8 vCPUs (AMD EPYC)."]}